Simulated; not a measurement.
{"material": "amorphous Ta₆₁Sr₃₉ oxide", "nominal_atomic_percent": {"O": 65.69, "Sr": 13.38, "Ta": 20.93}, "how_its_cells_were_made": "The learned potential PET-MAD-S 1.6 cooled 6 melts of about 97 atoms (starting temperature 4300 to 4400 K) at 95 to 97 K/ps, with its pressure corrected to DFT's, to 45% of their starting temperature, and then to 300 K in a few ps. VASP, in r²SCAN+rVV10 without spin, then relaxed each glass's atoms and volume at 0 K. Springs kept the hot anions from pairing. So fast a quench leaves more disorder than a real glass has, and the composition may really crystallise or unmix.", "cell": "Number 2 of 6. One cell's values scatter about the glass's.", "atoms_in_the_cell": {"O": 63, "Sr": 13, "Ta": 20}, "structure": {"method": "A learned potential's quench, last relaxed in r²SCAN+rVV10 by our DFT code.", "cubic_cell_side_angstrom": 11.314, "positions_angstrom": {"O": [[3.26, 3.44, 0.73], [9.88, 4.2, 7.89], [7.12, 5.26, 8.09], [7.96, 4.96, 3.27], [10.67, 2.46, 4.64], [0.99, 1.54, 2.66], [1.11, 4.5, 3.04], [7.18, 10.94, 2.4], [2.4, 10.82, 8.35], [5.38, 5.26, 5.99], [3.25, 10.32, 0.84], [7.98, 1.27, 11.3], [9.95, 5.58, 10.58], [5.88, 0.07, 4.88], [5.52, 1.22, 9.88], [5.65, 6.87, 3.52], [4.36, 0.78, 7.06], [6.15, 2.87, 7.54], [7.88, 6.64, 5.41], [6.18, 3.37, 1.02], [1.85, 8.07, 7.52], [1.3, 6.81, 0.92], [5.58, 4.05, 3.59], [2.31, 6.29, 4.64], [3.66, 5.53, 2.11], [4.54, 1.46, 2.09], [0.56, 9.45, 1.57], [7.95, 10.49, 5.98], [7.82, 3.44, 9.72], [0.78, 10.15, 6.33], [4.07, 9.64, 6.71], [10.51, 7.53, 8.9], [3.21, 2.97, 3.72], [10.64, 9.95, 8.6], [0.33, 0.43, 10.93], [7.88, 3.88, 5.7], [8.74, 9.85, 0.34], [0.28, 7.07, 3.58], [2.73, 1.93, 9.44], [2.79, 10.37, 4.57], [5.94, 6.03, 0.61], [0.11, 1.15, 8.24], [8.59, 1.66, 7.63], [1.06, 5.06, 9.19], [10.13, 5.01, 4.57], [11.26, 6.48, 6.79], [3.74, 3.56, 7.42], [6.3, 8.6, 6.14], [1.86, 1.42, 5.67], [5.0, 3.79, 9.62], [1.17, 4.09, 5.6], [5.89, 8.75, 1.42], [9.68, 11.08, 3.84], [7.91, 1.86, 4.17], [3.0, 8.04, 2.52], [1.48, 9.13, 10.3], [6.36, 10.38, 8.36], [3.74, 7.61, 0.05], [9.97, 8.62, 6.0], [8.04, 8.96, 3.7], [4.34, 6.42, 8.4], [9.47, 3.14, 2.19], [8.53, 7.42, 1.48]], "Sr": [[3.06, 5.3, 10.56], [1.29, 3.12, 7.73], [0.43, 9.51, 3.9], [3.95, 7.33, 5.89], [10.47, 7.97, 0.04], [8.39, 11.12, 9.41], [2.41, 1.25, 0.6], [10.04, 0.85, 1.47], [3.72, 8.84, 9.11], [5.07, 2.52, 5.35], [4.59, 10.5, 2.84], [10.26, 0.61, 6.22], [8.23, 5.02, 0.88]], "Ta": [[4.48, 3.28, 2.1], [6.68, 2.45, 10.77], [7.83, 0.02, 4.1], [0.42, 5.74, 5.11], [1.36, 2.74, 4.02], [5.81, 10.43, 6.64], [8.05, 3.43, 7.58], [4.34, 2.11, 8.59], [5.32, 4.91, 7.95], [1.88, 6.26, 2.67], [2.14, 8.85, 0.77], [10.65, 5.59, 8.92], [4.84, 7.04, 1.57], [0.73, 11.07, 9.26], [2.53, 11.03, 6.28], [0.08, 8.44, 7.42], [8.14, 8.44, 5.47], [9.15, 3.45, 3.96], [7.74, 9.05, 1.68], [6.56, 5.47, 4.41]]}}, "density": {"method": "The volume that VASP's r²SCAN+rVV10 gave after the learned potential's quench.", "known_error": "It was 4% from the measured density (root mean square) in 45 oxide glasses and dense films.", "g_per_cm3": 6.61}, "thermal_conductivity": {"method": "Calculated by the harmonic theory of Allen and Feldman, in r²SCAN+rVV10 without spin, by our plane-wave PAW DFT code. That relaxed the cell's atoms again at its volume, to 0.003 eV/Å, and found its force constants by perturbation theory, at 500 eV and Γ. They were interpolated to 4×4×4 wavevectors, with the long-ranged forces of the Born charges. A mode's diffusivity sums its couplings to the others by the heat flux, and we gave that sum's delta function a Gaussian's standard deviation of 1 meV, which is four spacings of the lower half of the modes. The modes have Bose–Einstein statistics, and the structure is frozen at every temperature. Anharmonicity, the long free paths of sound waves, any electrons' heat and a film's interfaces are left out.", "known_error": "It usually reads low, and it failed its check on films. For about 55 bulk oxide glasses at room temperature, it gave a median 0.8 of the measured value, and 0.65 to 1.1 for eight in ten. About a quarter of those were measured as diffusivities, which we multiplied by our own heat capacities. For 19 oxide and nitride films the median was 0.8 too, but that range was 0.5 to 1.6, and it predicted the changes between one laboratory's films no better than assuming none. In–Zn and In–Ga–Zn oxides read 0.45 to 0.75, and no oxide of Hf or Zr could be checked. Other temperatures are nearly unchecked, and the cold values can be much lower still, as Si₃N₄'s was at 100 K.", "at_300_k_w_per_m_k": 0.569, "along_x_y_and_z_at_300_k_w_per_m_k": [0.564, 0.588, 0.553], "by_temperature_w_per_m_k": {"100 K": 0.333, "150 K": 0.425, "200 K": 0.489, "250 K": 0.535, "300 K": 0.569, "400 K": 0.611, "500 K": 0.635, "600 K": 0.65}}, "dielectric_response": {"method": "Perturbation theory in r²SCAN+rVV10 by our DFT code, on a shifted 2×2×2 mesh, with the ions' part from the harmonic modes at Γ. One soft mode can dominate that part in a cell.", "known_error": "These weren't themselves checked against measurements. In 356 oxide cells both constants were a median 2% above those of a method in VASP, whose static constant erred by about 25% against measured oxides. That one was 1.6 to 1.8 times too high for five of nine films with much La or Zr, and only 0.4 to 0.6 of the four highest measured constants, those of Nb₂O₅, SrTa₂O₆, LaLuO₃ and a bismuth borate.", "electronic_dielectric_constant": 3.63, "static_dielectric_constant": 15.0, "mean_born_charges_e": {"O": -2.23, "Sr": 2.63, "Ta": 5.31}}, "run_times": ["r²SCAN+rVV10 relaxation, perturbation theory with a field and Allen–Feldman sums in our DFT code (96 atoms): 624 s on 16 vCPUs (AMD EPYC)."]}